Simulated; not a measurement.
{"formula": "Li5GaS4", "space_group": "P2_1/m", "property": "dielectric response", "method": {"name": "r²SCAN perturbation theory, at 0 K", "program": "dft", "known_error": "In our tests against measurements, in r²SCAN, electronic permittivities of main-group and closed-shell compounds were typically 4% too high (65 crystals), and static ones under 20 were 4% off (85, mostly measured at room temperature)."}, "notes": ["The indices and the reflectance, at normal incidence, hold well below the gap and above the vibrations, and the polarisability is by Clausius and Mossotti's relation. A single permittivity is a mean over directions, and the single index and the reflectance follow from the mean electronic permittivity. The principal indices are listed lowest first, and the birefringence is their spread.", "Tensors have x along a and y in the plane of a and b, and a Born tensor is that of the atom at its site's listed position, with a row for each direction of the field. An element's sites are numbered in the structure's order.", "The listed frequencies are harmonic, at Γ and transverse, with each degenerate set given once. Stability away from Γ wasn't calculated.", "The remaining notes are on the crystal's structure and ground state.", "The gap in r²SCAN is typically 20 to 30% too narrow, by our tests."], "values": {"static_permittivity": 12.5, "electronic_permittivity": 4.22, "ionic_permittivity": 8.26, "refractive_index": 2.05, "principal_refractive_indices": [2.038, 2.041, 2.082], "birefringence": 0.045, "reflectance_below_the_gap": 0.119, "electronic_polarisability_Å3_per_formula_unit": 20.7, "static_permittivity_tensor": [[14.0, 0, 0.5], [0, 12.2, 0], [0.5, 0, 11.3]], "electronic_permittivity_tensor": [[4.34, 0, 0.01], [0, 4.17, 0], [0.01, 0, 4.15]], "born_charges_e": [{"site": "Li1", "mean": 1.23, "tensor": [[1.46, 0.07, 0.07], [-0.11, 1.22, 0.15], [-0.08, 0.21, 1.02]]}, {"site": "Li2", "mean": 1.33, "tensor": [[1.4, 0, -0.04], [0, 1.25, 0], [0.13, 0, 1.35]]}, {"site": "Li3", "mean": 0.96, "tensor": [[0.89, 0, 0.11], [0, 1.11, 0], [0.08, 0, 0.88]]}, {"site": "Li4", "mean": 0.95, "tensor": [[0.86, -0.12, -0.06], [-0.13, 0.91, 0.09], [-0.03, -0.14, 1.08]]}, {"site": "Ga", "mean": 2.36, "tensor": [[2.34, 0, 0.01], [0, 2.46, 0], [0, 0, 2.28]]}, {"site": "S1", "mean": -1.9, "tensor": [[-2.46, 0, 0.06], [0, -1.64, 0], [0.02, 0, -1.61]]}, {"site": "S2", "mean": -1.91, "tensor": [[-1.76, 0, 0.18], [0, -1.64, 0], [0.16, 0, -2.33]]}, {"site": "S3", "mean": -1.99, "tensor": [[-1.79, -0.15, -0.14], [-0.18, -2.29, -0.41], [-0.12, -0.23, -1.88]]}], "infrared_active_frequencies_cm-1": [107, 127, 147, 152, 159, 166, 167, 176, 179, 197, 204, 215, 217, 222, 231, 250, 262, 286, 292, 314, 327, 329, 363, 366, 373, 396, 397, 408, 427, 445], "permittivity_that_each_adds": [0.64, 0.05, 0.81, 0.91, 0.17, 0.47, 0.01, 0.44, 0.3, 0.48, 0.44, 0.68, 0.26, 0.02, 0.09, 0.64, 0.4, 0.14, 0.05, 0.04, 0.29, 0.02, 0.27, 0.08, 0.05, 0.25, 0.2, 0.05, 0.01, 0.01], "other_optical_frequencies_cm-1": [81, 95, 108, 137, 144, 155, 168, 178, 193, 201, 208, 216, 243, 245, 292, 307, 308, 322, 336, 340, 349, 383, 390, 394, 416, 423, 425], "highest_polar_longitudinal_frequency_cm-1": 474}, "structure": {"cell": {"a": 6.246, "b": 7.815, "c": 6.871, "beta": 90.67}, "sites": [["Li", "2a", 0, 0, 0], ["Li", "2e", 0.0085, 0.25, 0.4606], ["Li", "2e", 0.3448, 0.25, 0.8335], ["Li", "4f", 0.3549, 0.5134, 0.3337], ["Ga", "2e", 0.6287, 0.25, 0.1718], ["S", "2e", 0.2613, 0.25, 0.1733], ["S", "2e", 0.7527, 0.25, 0.8632], ["S", "4f", 0.2432, 0.5137, 0.669]], "relaxed_in": "r²SCAN", "starting_structure": "a calculated one from the Open Quantum Materials Database"}, "ground_state": {"method": "r²SCAN", "program": "dft", "energy_above_hull_meV_per_atom": 15, "magnetic_order": "none"}, "notes_on_the_results": {"notes": ["Of the 8.26 that the ions add to the mean permittivity, 0.91 comes from the vibration at 152 cm⁻¹ (kinetic energy 68% Li, 16% S and 16% Ga), 0.81 from that at 147 cm⁻¹ (56% Li and 42% S) and 0.68 from that at 215 cm⁻¹ (51% Li, 38% S and 11% Ga). The lowest vibration that adds 0.1 or more is at 107 cm⁻¹ (58% Li and 34% S), and adds 0.64. The polar vibrations' mean frequency, weighted by what each adds and taken over inverse squares, is 179 cm⁻¹.", "The lowest optical vibration's kinetic energy is 52% S, 35% Ga and 12% Li, and the highest one's 81% Li and 17% S.", "The structure's symmetry forbids piezoelectricity."]}, "run_times": {"this_property": ["r²SCAN DFPT Γ-point phonons, permittivity and Born charges with their ground state (20 atoms, 36 k-points, further k-points of its own for the field's response): 42 s on 16 vCPUs (AMD EPYC)."]}}